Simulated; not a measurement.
{"title": "Oxidant's insertion, on hydroxylated α-Al₂O₃(0001), with 15.3 bridging OH per nm²: first AlMe₂(OiPr) monomer binds at O–H and loses Me as CH₄; and in this step O₃ enters a C–H bond of the grafted group's Me", "sort": "oxidant's insertion", "process": "Steps of this sort occur in a co-reactant's half-cycle of atomic layer deposition. These molecules and this surface are one of many combinations that were calculated for comparison, and need not be a working process.", "equation": "O–AlMe(OiPr)* + O₃ → O–Al(OiPr)(CH₂–OOOH)*", "notation": "A star marks what is bound to the surface. The atoms before a grafted atom count the surface's hydrogens that its ligands have taken, and it may be bonded to more. Me is methyl and OiPr is isopropoxo.", "surface": "hydroxylated α-Al₂O₃(0001), with 15.3 bridging OH per nm², carrying the product of O–H* + AlMe₂(OiPr) → O–AlMe(OiPr)* + CH₄. Its Al atom is bonded to one O and one OH of the face's own", "molecules": ["AlMe₂(OiPr), isopropoxodimethylaluminium (DMAI)", "O₃, ozone"], "series": [{"series": "on several surfaces: first AlMe₂(OiPr) monomer binds at X–H and loses Me as CH₄; and in this step O₃ enters a C–H bond of the grafted group's Me", "what_changes": "the surface", "here": "hydroxylated α-Al₂O₃(0001), with 15.3 bridging OH per nm²"}, {"series": "on hydroxylated α-Al₂O₃(0001), with 15.3 bridging OH per nm²: first a precursor of Al binds at O–H and loses Me as CH₄; and in this step O₃ enters a C–H bond of the grafted group's Me", "what_changes": "the rest of the precursor", "here": "AlMe₂(OiPr) monomer"}, {"series": "on hydroxylated α-Al₂O₃(0001), with 15.3 bridging OH per nm²: first AlMe₂(OiPr) monomer binds at O–H and loses Me as CH₄; and in this step O₃ enters a C–H bond of the grafted group's L", "what_changes": "which ligand L reacts", "here": "Me"}], "method": {"slab": "The slab was cut from the bulk crystal, with 4 Al–O₃–Al layers, of which the lowest is held. Each outer Al was replaced by three H. Its back is bare and relaxed. The cell has r²SCAN+rVV10's own lattice constants. For this record DFT relaxed all but the 35 held atoms of the slab's 169 (Al₅₀C₄H₃₀O₈₅), in a periodic cell of 12.58 by 12.58 Å at 120° (1.37 nm²) that is 25 Å high.", "dft": "Plane-wave PAW DFT in our DFT code, with a cutoff of 540 eV (around which the plane waves fade out), the Γ point alone, Gaussian smearing of 0.01 eV and a dipole correction. Each gas is one molecule in a box, at the same cutoff. Structures were converged on r²SCAN+rVV10's own forces, to 0.03 eV/Å unless a doubt says otherwise, by our optimiser, in which a learned potential only chooses the next point. Each energy is then a single point with a search for lower electronic states, magnetic ones included. The values in HSE06-D3(BJ), rev-vdW-DF2, RPBE and ωB97M-V are such single points on r²SCAN+rVV10's structures, and not those methods' own minima or saddles. RPBE has no dispersion term, so can put a state that dispersion binds, as it does a large adsorbed molecule, far too high.", "search": "Paths were searched with the potential PET-MAD (PET-MAD-S 1.6, learned from r²SCAN without spin), with D3(BJ) added. From 3 choices of reacting atoms it relaxed 336 poses with the bonds half made, tried to climb from 57 of them to saddles, and drove the bonds from 30 other starts, and found 13 paths, repeats included. A second learned potential made 152 further searches for saddles and relaxed 200 poses of the adsorbed gas. 7 of the lowest paths were then tried in DFT. A path, or another reaction altogether, may exist.", "zero_point_terms": "They are harmonic, from the vibrations of 8 atoms at and around the reacting bonds, with all the others held. Each is for r²SCAN+rVV10's own states, and needn't suit a method whose value is between others."}, "known_errors": ["This sort of step hasn't been checked against measurements. Where 17 of our saddles' energies from the gas were set against experiments, mostly for small molecules on silicon and metals, r²SCAN+rVV10 was off by 0.38 eV on average (70% of their mean size), and too low in 16. On the same structures the error was 0.30 eV (55%) in rev-vdW-DF2, 0.28 eV (51%) in RPBE.", "In 97 random steps of this kind, searched with one potential, a second search with twice the tries found a path more than 0.1 eV lower, or one with no barrier, in 16, where barriers averaged 0.9 eV. Three slower ones hadn't ended, and neither search can find a mechanism that wasn't among its routes.", "On our structures, mostly of non-metals, VASP's single points repeated 133 of r²SCAN+rVV10's barriers to 0.008 eV on average (1% of their mean size), and 159 reaction energies to 0.012 eV (1%). A finer k-mesh moved such values by under 0.01 eV on average (under 1%), and by 0.17 eV at most.", "Energies are electronic ones, extrapolated to no smearing, with no zero-point, thermal or entropy terms and no spin–orbit coupling. They hold for this slab and coverage, and the slab's size wasn't varied for this case."], "doubts": ["Ozone is partly a diradical, which one determinant describes poorly, so its barriers are less sure than the others'.", "Some of these results are doubtful; see the notes after them."], "reacting_bonds": {"where_the_product's_search_began": "at a CH₃ bonded to one Al", "bonds_to_form": ["C155–O170", "H156–O172"], "bonds_to_break": ["C155–H156"]}, "outcome": "No path for this step was found, so the barrier is unknown. One search ended thus: “The search hadn't ended after 540 DFT calculations.” The surface after the step is the product that the potential put first, relaxed by DFT. The lowest product found is another.", "values": [{"quantity": "barrier", "definition": "No path was found.", "eV": null}, {"quantity": "adsorption energy, with the surface already a radical", "definition": "The energy of the adsorbed complex less that of the reactants apart. In that state the surface already has unpaired spins, so the gas isn't merely adsorbed. Only places near the reacting sites were searched.", "eV": {"r²SCAN+rVV10": -1.22, "HSE06-D3(BJ)": -0.89, "rev-vdW-DF2": -0.72, "RPBE": -0.1, "ωB97M-V": -0.99}, "agreement": "The slab's 4 methods with dispersion agree on the sign, and span 0.50 eV, or 41% of r²SCAN+rVV10's value. RPBE, without dispersion, has the same sign as r²SCAN+rVV10.", "zero_point_term_to_add_eV": {"r²SCAN+rVV10": -0.02}}, {"quantity": "reaction energy, with further reactions", "definition": "The energy of the surface after the step less that of the reactants apart. It's negative where the step releases energy. It isn't that of the equation as written, since other bonds have changed too (in the surface after the step, Al154–O170 and Al154–O171 formed, and Al154–C155 and O170–O171 parted).", "eV": {"r²SCAN+rVV10": -5.02, "HSE06-D3(BJ)": -4.95, "rev-vdW-DF2": -4.56, "RPBE": -3.51, "ωB97M-V": -5.43}, "agreement": "The slab's 4 methods with dispersion agree on the sign, and span 0.87 eV, or 17% of r²SCAN+rVV10's value. RPBE, without dispersion, has the same sign as r²SCAN+rVV10.", "zero_point_term_to_add_eV": {"r²SCAN+rVV10": 0.16}}, {"quantity": "reaction energy to the lowest product found", "definition": "The same equation's energy, to the lowest product of a separate search over sites and conformers, which a learned potential proposed and DFT relaxed. No path to that product was calculated. This case's series take this value. Its route or site, before it relaxed: at a CH₃ bonded to one Al. In it C155 is bonded to H157, H156, O170 and Al154; H158 is bonded to O172; O170 is bonded to C155 and O171; O172 is bonded to H158 and O171.", "eV": {"r²SCAN+rVV10": -2.24, "HSE06-D3(BJ)": -2.2, "rev-vdW-DF2": -2.02, "RPBE": -1.19, "ωB97M-V": -2.41}, "agreement": "The slab's 4 methods with dispersion agree on the sign, and span 0.39 eV, or 17% of r²SCAN+rVV10's value. RPBE, without dispersion, has the same sign as r²SCAN+rVV10."}], "notes": ["rev-vdW-DF2's values are less sure, since the program warned of the adsorbed complex (changed order).", "RPBE's values are less sure, since the program warned of the adsorbed complex (changed order)."], "states": {"about": "All of these are r²SCAN+rVV10's, unless a key names another method. An atom's number is its place in the cell, and a bonded neighbour is any atom within about 1.3 times the sum of the covalent radii, which at a saddle can be a mere contact. Energies count from the surface before the step, with any arriving gas far away. Stiff vibrations are the harmonic ones above 1300 cm⁻¹, of the atoms around the reacting bonds alone. Atoms' moments are Hirshfeld's. A slab's gap and edges are those of the whole thin slab at its k-points, surface states and underside included, so they aren't the material's own. Where a molecule has no bound empty level, its LUMO is a state of its box. The dipole is the whole cell's, and is positive where its positive end is on top.", "in_order": [{"state": "the surface before the step", "is": "a minimum", "lengths_Å": {"C155–H156": 1.09}, "stiff_vibrations_per_cm": [1446, 1452, 2995, 3049, 3079], "bonded_neighbours_Å": {"C155": "H156 1.09, H158 1.10, H157 1.10, Al154 1.97", "H156": "C155 1.09"}, "bader_charges_e": {"C155": -0.67, "H156": -0.04}, "gap_eV": {"r²SCAN+rVV10": 4.88, "HSE06-D3(BJ)": 5.53}, "band_edges_from_the_vacuum_eV": {"r²SCAN+rVV10": {"highest_filled": -5.76, "lowest_empty": -0.88}, "HSE06-D3(BJ)": {"highest_filled": -6.45, "lowest_empty": -0.92}}, "dipole_e_Å": 0.45}, {"state": "the arriving gas", "is": "a molecule of O₃", "bonded_neighbours_Å": {"O170": "O171 1.27", "O172": "O171 1.27"}, "bader_charges_e": {"O170": -0.1, "O172": -0.1}, "moments_muB": {"molecule": 0.0, "O170": 0.34, "O172": -0.34}, "homo_lumo_gap_eV": {"r²SCAN+rVV10": 2.37, "HSE06-D3(BJ)": 4.42}}, {"state": "the adsorbed complex", "is": "a minimum off the path, the lowest that was found with the gas whole, which may lie at another site", "energy_eV": -1.22, "lengths_Å": {"O172–Al154": 1.84, "O171–Al154": 2.73}, "stiff_vibrations_per_cm": [1390, 1405, 3089, 3271, 3282], "bonded_neighbours_Å": {"Al154": "O162 1.78, O121 1.79, O172 1.84, O114 1.87, O128 2.11", "O171": "O170 1.27, O172 1.47", "O172": "O171 1.47, Al154 1.84"}, "bader_charges_e": {"Al154": 2.58, "O171": 0.08, "O172": -0.74, "sum over the atoms from the gas": -0.88}, "moments_muB": {"cell": 2.0, "C155": 0.69, "O170": 0.52, "O171": 0.41, "O172": 0.11}, "gap_eV": {"r²SCAN+rVV10": 2.12, "HSE06-D3(BJ)": 3.48}, "dipole_e_Å": 0.34, "other_bonds_since_the_reactants": "Al154–O172 formed, and Al154–C155 parted"}, {"state": "the surface after the step", "is": "a minimum", "energy_eV": -5.02, "lengths_Å": {"C155–O170": 1.22, "H156–O172": 0.97, "C155–H156": 4.59}, "stiff_vibrations_per_cm": [1426, 1503, 1727, 2944, 3117, 3613], "bonded_neighbours_Å": {"C155": "H158 1.09, H157 1.10, O170 1.22", "H156": "O172 0.97", "O170": "C155 1.22, Al154 2.00", "O172": "H156 0.97, O171 1.46"}, "bader_charges_e": {"C155": 1.03, "H156": 0.56, "O170": -1.25, "O172": -0.64, "sum over the atoms from the gas": -2.69}, "gap_eV": {"r²SCAN+rVV10": 1.4, "HSE06-D3(BJ)": 2.88}, "band_edges_from_the_vacuum_eV": {"r²SCAN+rVV10": {"highest_filled": -4.46, "lowest_empty": -3.06}, "HSE06-D3(BJ)": {"highest_filled": -5.41, "lowest_empty": -2.53}}, "dipole_e_Å": 0.3, "other_bonds_since_the_reactants": "Al154–O170 and Al154–O171 formed, and Al154–C155 and O170–O171 parted"}]}, "structures": {"about": "Positions in Å of the reacting groups and the atoms that hold them, with the vacuum along +z. The slab is periodic in its plane, so two bonded atoms may be printed a cell apart. The minima and saddles are r²SCAN+rVV10's.", "the surface before the step": "Al154 1.35 5.30 13.95; C155 2.55 4.71 15.40; H156 2.15 4.79 16.41; H157 3.48 5.29 15.37; H158 2.85 3.67 15.25", "the surface after the step": "Al154 1.66 5.33 13.91; C155 1.44 2.66 14.96; H156 1.80 7.18 15.62; H157 1.85 1.80 15.52; H158 0.56 2.49 14.33; O170 1.95 3.75 15.10; O171 3.10 6.13 14.72; O172 2.72 6.98 15.86"}, "notes_on_the_results": {"doubts": ["In the adsorbed complex the surface's own atoms have moments of 0.9 μB in all, where they had almost none. So an electron has already passed, or a bond has opened, and any value that counts from that state isn't from the unreacted gas.", "By the surface after the step, Al154–O170 and Al154–O171 formed, and Al154–C155 and O170–O171 parted too. The equation doesn't show that, and the energies include it.", "One of the potential's lowest adsorbed complexes reacted as DFT relaxed it, by this step or another, so there may be a way with no barrier, or a deeper well before the saddle.", "The program warned of the electronic state or energy of the adsorbed complex (changed order)."]}, "run_times": ["search for the lowest product with the learned potential PET-MAD and D3(BJ), 2 runs (172 to 174 atoms): 775 to 1,695 s each on 16 vCPUs (AMD EPYC, Intel Xeon).", "first guesses at the step's saddles with the learned potential PET-MAD and D3(BJ), 3 runs (172 to 174 atoms): 635 to 789 s each on 16 vCPUs (AMD EPYC).", "relaxations with a learned potential, and not DFT, 4 runs (169 to 172 atoms): 28 to 57 s each on one shared H100.", "checks of the proposed structures with the learned potential PET-MAD and D3(BJ), 4 runs (172 to 174 atoms): 40 to 299 s each on 8 vCPUs (AMD EPYC, Intel Xeon).", "r²SCAN+rVV10 relaxation in our DFT code, with the learned potential PET-MAD choosing the steps, 20 runs (154 to 172 atoms): 34 to 1,657 s each on 16 vCPUs (AMD EPYC, Intel Xeon).", "r²SCAN+rVV10 single point in our DFT code, with a search for lower electronic states, 20 runs (154 to 172 atoms): 43 to 918 s each on 16 vCPUs (AMD EPYC, Intel Xeon).", "r²SCAN+rVV10 relaxation of a molecule in our DFT code, with the learned potential PET-MAD choosing the steps, 3 runs (3 to 20 atoms): 18 to 55 s each on 8 vCPUs (AMD EPYC).", "r²SCAN+rVV10 single point of a molecule in our DFT code, with a search for lower electronic states, 3 runs (3 to 20 atoms): 31 to 55 s each on 8 vCPUs (AMD EPYC).", "relaxations with the learned potential PET-MAD and D3(BJ) (169 atoms): 256 s on 16 vCPUs (Intel Xeon).", "search for the step's paths with the learned potential PET-MAD and D3(BJ), 2 runs (172 atoms): 8,452 to 14,795 s each on 16 vCPUs (AMD EPYC).", "searches for saddles and their ends with a learned potential, and not DFT, 5 runs (172 atoms): 33 to 643 s each on one shared H100.", "r²SCAN+rVV10 search for saddles and their ends in our DFT code, with the learned potential PET-MAD choosing the steps, 2 runs (172 atoms): 14,146 to 14,623 s each on 16 vCPUs (AMD EPYC, Intel Xeon).", "rev-vdW-DF2 single point in our DFT code, with a search for lower electronic states, 5 runs (169 to 172 atoms): 49 to 185 s each on 16 vCPUs (AMD EPYC, Intel Xeon, Intel Xeon 6975P-C).", "RPBE single point in our DFT code, with a search for lower electronic states, 5 runs (169 to 172 atoms): 32 to 138 s each on 16 vCPUs (AMD EPYC, Intel Xeon).", "HSE06-D3(BJ) single point in our DFT code, with a search for lower electronic states, 4 runs (172 atoms): 15 to 22 s each on one H100.", "ωB97M-V single point in our DFT code, with a search for lower electronic states, 4 runs (172 atoms): 27 to 49 s each on one H100.", "rev-vdW-DF2 single point of a molecule in our DFT code, with a search for lower electronic states (3 atoms): 19 s on 8 vCPUs (AMD EPYC).", "RPBE single point of a molecule in our DFT code, with a search for lower electronic states (3 atoms): 10 s on 8 vCPUs (AMD EPYC).", "HSE06-D3(BJ) single point of a molecule in our DFT code, with a search for lower electronic states (3 atoms): 12 s on 8 vCPUs (AMD EPYC).", "ωB97M-V single point of a molecule in our DFT code, with a search for lower electronic states (3 atoms): 31 s on 8 vCPUs (AMD EPYC).", "HSE06-D3(BJ) single point in our DFT code, with a search for lower electronic states (169 atoms): 17 s on one H200.", "ωB97M-V single point in our DFT code, with a search for lower electronic states (169 atoms): 23 s on one H200.", "r²SCAN+rVV10 force constants by finite differences in our DFT code, 4 runs (169 to 172 atoms): 387 to 4,502 s each on 16 vCPUs (AMD EPYC, Intel Xeon).", "r²SCAN+rVV10 force constants by finite differences in our DFT code (3 atoms): 103 s on 8 vCPUs (AMD EPYC).", "turning groups about their bonds, with no energies: 4 s on 4 vCPUs (Intel Xeon)."]}